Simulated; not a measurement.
{"formula": "RhSn4S8", "space_group": "R-3m", "property": "Bader charges", "method": {"name": "r²SCAN, with Bader's analysis of the density", "program": "our DFT code", "known_error": "In our tests on over 100 crystals, our DFT code's and VASP's mean charges of an element differed by 0.01 e in the median, and by about 0.3 e at most, in perchlorates, where our DFT code's match a calculation with all the electrons."}, "notes": ["Sites are numbered by element in the order of the structure's list, and are given only where an element's atoms differ by 0.05 e or more.", "A Bader charge is not an oxidation state: in a salt it's usually smaller, and in an alloy it also counts how the atoms share the space.", "Our own script averages the atoms' charges, and gives any maximum of the density on a bond between two like atoms of a non-metal or metalloid to those atoms.", "Electrons between the atoms, as in an electride, count as an atom's unless the density has a maximum there.", "The values leave out spin–orbit coupling."], "caution": "The crystal's structure or ground state is in some doubt; see the notes after the results.", "structure": {"cell": {"a": 7.471, "c": 17.937}, "sites": [["Rh", "3a", 0, 0, 0], ["Sn", "3b", 0, 0, 0.5], ["Sn", "9d", 0.5, 0, 0.5], ["S", "6c", 0, 0, 0.2488], ["S", "18h", 0.152, 0.848, 0.0805]], "relaxed_in": "r²SCAN", "starting_structure": "a calculated one from the Alexandria database"}, "values": {"mean_charges_e": {"Rh": 0.53, "Sn": 1.5, "S": -0.82}, "charges_of_unlike_sites_e": {"Sn1": 1.12, "Sn2": 1.63, "S1": -0.87, "S2": -0.8}, "mean_basin_volumes_Å3": {"Rh": 14.9, "Sn": 16.3, "S": 26.1}}, "ground_state": {"method": "r²SCAN", "program": "our DFT code", "energy_above_hull_meV_per_atom": 56, "magnetic_order": "ferromagnetic"}, "notes_on_the_results": {"notes": ["The remaining notes are on the crystal's structure and ground state.", "DFT often gives a metal weak moments that the real one lacks, so this one's may not be real.", "The moments vanish in a run with spin–orbit coupling, so the magnetic order that is given may exist only without it."]}, "run_times": {"this_property": ["Our DFT code, r²SCAN single point with Bader charges (13 atoms, 7×7×7 k-mesh, spin-polarised): 23 s on 16 vCPUs (AMD EPYC)."]}}